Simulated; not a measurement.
{"property": "adsorption energy", "adsorbate": "N2H4", "adsorbate_name": "hydrazine", "adsorbate_formula": "H4N2", "surface": "TiN(111), with a full layer of O in the places of the next N", "series": ["Adsorption of N2H4 on TiN(111), changing how the surface is ended"], "definition": "The energy of the slab with one adsorbate, less those of the relaxed clean slab and the free adsorbate, so that a negative one means binding. It has no zero-point, thermal or spin–orbit term.", "method": "Plane-wave PAW DFT, with a dipole correction and Gaussian smearing of 0.2 eV, extrapolated to none. r²SCAN+rVV10 relaxed the slabs at a cutoff of 570 eV with a shifted 2×2 mesh, and their energies are single points with a shifted 3×3 mesh. rev-vdW-DF2, vdW-DF2 and RPBE each relaxed the lowest structure and its references again, with no search of its own (so a looser form may be lower in it) and with the slab scaled to its own lattice, at 510 eV (570 for vdW-DF2). The free adsorbate is in a box, at Γ with 0.01 eV of smearing. The DFT code's cutoffs are the middle of a smooth edge, and its single points have its search for lower electronic states. The slab's runs have no spin.", "slab": "The slab was cut from the bulk crystal, with 7 atomic layers, of which 4 are Ti. The lowest 3 are held at the bulk's places. A held layer of O covers its back. Its cell has 48 Ti, 36 N and 24 O, and one adsorbate on one side, which is 1.08 per nm².", "search": "The learned potential PET-MAD with D3 and another learned potential proposed poses from 208 starts and 48 further moves. DFT took a few steps in 10 trials, and went on to relax 3. The search was for the whole molecule, and didn't look for its reactions, whose products may lie much lower. Starts were put in contact, so a barrier may lie between the gas and a structure here.", "known_errors": "This sort of face wasn't checked against measurements. On others r²SCAN+rVV10 mostly bound small adsorbates too strongly, with mean errors of 23% for atoms, radicals and CO on bare metals, 31% for other molecules there and 41% on bare conducting compounds. Against the RPA on its own structures, on Cu, Ru, Mo and TiN, r²SCAN+rVV10 bound molecules more strongly by 0.42 eV on average (44%, in 38 cases), and atoms and radicals by 0.45 eV (12%, in 17). rev-vdW-DF2 did so by 21% and 13%. In 70 random cases, two searches that were at least as thorough as this one differed by over 0.05 eV in five (by up to 1.2 eV, or about 50%), and in a sixth only one of them found a minimum with the molecule whole. So a lower structure is missed in a few per cent or more. In 25 cases, 1.3 to 2 times the area moved the energy by 0.02 eV on average (1%), and 0.19 at most. On ten metallic faces two more held layers moved CO's and O's energies by 0.06 eV on average (2%), and by 0.13 at most.", "notes": ["The full, ordered layer is an idealised ending."], "doubts": ["Some of these results are doubtful; see the notes after them."], "adsorption_energy_eV": {"r²SCAN+rVV10": -0.99, "rev-vdW-DF2": -0.87, "vdW-DF2": -1.28, "RPBE": -0.53}, "agreement": "The 4 functionals agree on the sign. They span 0.75 eV, or 76% of r²SCAN+rVV10's value.", "log10_of_the_desorption_rate_per_s": {"about": "Only an estimate, which takes the binding energy for the barrier. Its prefactor of 1e15 per second is assumed, and could be off by two or three powers of ten. Each 0.1 eV of error in the energy is about another, and r²SCAN+rVV10 mostly binds too strongly, so the true rate is probably higher, and may lie outside the range. A reaction may come first.", "150 °C": {"r²SCAN+rVV10": 3, "range_over_the_functionals": [0, 9]}, "300 °C": {"r²SCAN+rVV10": 6, "range_over_the_functionals": [4, 10]}}, "in_r²SCAN+rVV10": {"geometry": {"about": "A bond here is a distance within 0.4 Å of the sum of two covalent radii, or 0.3 Å with H.", "binding": "1 of its N is bonded to 1 Ti of the surface.", "bonds_to_the_surface": {"adsorbate N (which had bonds to 2 H and 1 N) to surface Ti (which had 3 N and 3 O among its neighbours)": {"ang": [2.19], "bond_index_ICOBI": [0.48]}}, "height_of_its_lowest_N_over_the_outermost_O_ang": 1.84, "its_most_changed_bonds_free_and_adsorbed_ang": {"N–N": [[1.434, 1.443]], "N–H": [[1.011, 1.018], [1.011, 1.018], [1.015, 1.018], [1.015, 1.018]]}, "angles_free_and_adsorbed_deg": {"at its bonded N": [[107.2, 107.5, 111.8], [106.0, 107.3, 107.3]]}, "largest_move_in_the_slab_but_for_H_ang": {"Ti": 0.58}, "shortest_distance_to_its_periodic_images_ang": 7.88}, "parts_of_the_energy_eV": {"straining_the_slab": 0.64, "straining_the_adsorbate": 0.15, "joining_the_two_in_those_shapes": -1.78}, "rVV10's_term_within_the_whole_eV": -0.21, "bader_charges_e": {"net_on_the_adsorbate's_atoms": 0.22, "at_its_closest_bonds_before_and_after": {"adsorbate N (which had bonds to 2 H and 1 N)": [-0.69, -0.72], "surface Ti (which had 3 N and 3 O among its neighbours)": [2.09, 2.17]}}, "dipole_of_the_free_adsorbate_debye": 1.91, "work_function_clean_and_covered_eV": [5.64, 4.66], "d_band_centre_of_the_clean_site_from_the_fermi_level_eV": {"Ti": 0.69}, "vibrations": {"about": "Harmonic and unscaled. The slab is fixed but for atoms bonded to the adsorbate (unless 6.5 or more times as heavy as their partner), so some modes are partly the slab's. The zero-point change is with all of it fixed. The adsorbed list has only modes with over 12% of their kinetic energy on the adsorbate. Modes against the surface are rough, and those under 100 cm⁻¹ aren't listed.", "free_per_cm": [3555, 3549, 3451, 3439, 1686, 1671, 1332, 1302, 1119, 990, 799, 427], "adsorbed_per_cm": [3524, 3505, 3444, 3427, 1670, 1614, 1484, 1247, 1143, 1124, 975, 628, 444, 380, 288, 260, 165, 145, 109], "change_of_zero_point_energy_on_adsorption_eV": 0.11}, "structure": {"about": "In Å, from the slab's nearest atom, with z along the outward normal.", "cell_ang": [[10.347, 0.0, 0.0], [-5.174, 8.961, 0.0], [0.0, 0.0, 26.0]], "adsorbate": ["N -1.22 0.00 2.91", "N 0.04 0.00 2.19", "H -1.72 0.81 2.56", "H -1.73 -0.80 2.55", "H 0.56 -0.82 2.50", "H 0.57 0.80 2.51"], "nearest_atoms_of_the_slab": ["Ti 0.00 0.00 0.00", "O -0.91 1.56 0.39", "O -0.91 -1.57 0.39", "O 1.81 0.00 0.39", "O -3.46 0.00 0.35", "O 1.72 -2.99 0.35", "O 1.72 2.99 0.35", "Ti -2.61 -1.49 -0.67", "Ti -2.61 1.49 -0.67", "O -3.46 3.00 0.34", "O -3.46 -3.00 0.35", "Ti 2.60 -1.51 -0.66", "Ti 2.60 1.52 -0.66", "Ti 0.01 -3.00 -0.66"]}}, "as_the_other_functionals_relaxed_it": {"rev-vdW-DF2": {"lattice_longer_by_percent": 0.1, "bond_from_its_N_to_Ti_ang": 2.22}, "vdW-DF2": {"lattice_longer_by_percent": 2.5, "binding": "1 of its N is bonded to 1 Ti of the surface. Within the slab 3 Ti–N bonds opened.", "bond_from_its_N_to_Ti_ang": 2.18}, "RPBE": {"lattice_longer_by_percent": 1.2, "binding": "1 of its N is bonded to 1 Ti of the surface. Within the slab 3 Ti–N bonds opened.", "bond_from_its_N_to_Ti_ang": 2.19}}, "orbital_levels_from_the_vacuum_eV": {"about": "An empty level within 1.2 eV of the vacuum is left out.", "r²SCAN+rVV10": {"free_adsorbate": {"highest_filled": -6.03}}}, "notes_on_the_results": {"doubts": ["In vdW-DF2 the adsorbate moved the slab otherwise than in r²SCAN+rVV10, by up to 0.9 Å.", "In RPBE the adsorbate moved the slab otherwise than in r²SCAN+rVV10, by up to 0.8 Å."]}, "runs_below": "They are those on the slab with its adsorbate, and any that ran out of memory. The references' had like inputs, and are left out with their warnings. The first steps were stopped after six on purpose, which the DFT code can call a failure.", "run_times": ["relaxations with a learned potential, and not DFT (114 atoms): 32 s on one shared H100.", "search for poses with the learned potential PET-MAD-S 1.6.0 and D3 (114 atoms): 960 s on 16 vCPUs (AMD EPYC).", "r²SCAN+rVV10 first steps from several poses in the DFT code, 3 runs (114 atoms): 434 to 2,359 s each on 8 vCPUs (AMD EPYC, Intel Xeon).", "r²SCAN+rVV10 relaxation, 3 runs (114 atoms): 164 to 324 s each on 8 vCPUs (AMD EPYC, Intel Xeon).", "r²SCAN+rVV10 forces at displaced structures, for vibrations, in the DFT code (114 atoms): 3,060 s on 8 vCPUs (Intel Xeon).", "r²SCAN+rVV10 single point (114 atoms): 823 s on 8 vCPUs (Intel Xeon).", "rev-vdW-DF2 relaxation (114 atoms): 141 s on 8 vCPUs (AMD EPYC).", "rev-vdW-DF2 single point (114 atoms): 317 s on 8 vCPUs (Intel Xeon).", "vdW-DF2 relaxation (114 atoms): 653 s on 8 vCPUs (Intel Xeon).", "vdW-DF2 single point (114 atoms): 207 s on 8 vCPUs (AMD EPYC).", "RPBE relaxation (114 atoms): 236 s on 8 vCPUs (AMD EPYC).", "RPBE single point (114 atoms): 103 s on 8 vCPUs (AMD EPYC)."]}